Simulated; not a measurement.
{"formula": "UAuSb2", "space_group": "P4/nmm", "property": "magnetic ground state among collinear orders", "method": {"name": "r²SCAN", "program": "dft", "known_error": "On compounds of Ce, Yb and the actinides in our tests, it told rightly whether a magnet has a net moment or is an antiferromagnet in 29 of 41, and gave moments to 30 of 43 that have no magnetic order."}, "notes": ["The moments are spins alone, and a site's is that within a sphere whose radius is about 0.4 of its atom's shortest bond.", "A label such as Sb1 counts that element's sites, in the structure's order.", "The values with spin–orbit coupling rest on a further run, with no atom moved and the spins started along c. All the others leave it out.", "The polarisation is averaged over about 0.1 eV.", "A partly filled 5f shell has several states in r²SCAN, and a calculation can end in one that is up to 0.1 eV per atom above the lowest, with another gap and another ranking of the magnetic orders. In our tests, r²SCAN's volumes for metals with moments on uranium ran from 4% too small to 7% too large.", "The moments on uranium are the spins alone, without the orbital moment, which opposes the spin and is usually as large or larger. The real moments on uranium, and their order, may be quite different, and in many such metals they vanish.", "DFT can miss strong correlation in the 5f bands of uranium, so the real states at the Fermi level may be quite different.", "r²SCAN can give a metal moments that are too large, or that the real one lacks, and can choose the wrong order."], "caution": "Some of these results are doubtful; see the notes after them.", "values": {"magnetic_order": "ferromagnetic", "kind_of_order_is_decided_in_this_method": false, "net_moment_μB_per_formula_unit": 2.65, "magnetisation_T": 0.31, "site_moments_μB": {"U": 2.54, "Sb1": -0.06, "Sb2": -0.05}, "spin_polarisation_at_fermi_level_percent": 64, "with_spin_orbit": {"sizes_of_spin_moments_μB": {"U": 2.38}, "net_spin_moment_μB_per_formula_unit": 2.5}, "without_it_on_the_same_k_points": {"sizes_of_spin_moments_μB": {"U": 2.54}, "net_spin_moment_μB_per_formula_unit": 2.65}, "list_of_orders_from_another_structure_or_filling": [{"order": "spins opposed in half of the U–U pairs at 4.40 Å, half at 5.82 Å and half at 6.05 Å", "energy_meV_per_magnetic_atom": -136}, {"order": "spins opposed in all of the U–U pairs at 4.40 Å, half at 5.82 Å and half at 6.05 Å", "energy_meV_per_magnetic_atom": -126}, {"order": "spins opposed in none of the U–U pairs at 4.40 Å, all at 5.82 Å and all at 6.05 Å", "energy_meV_per_magnetic_atom": -10.0}, {"order": "spins opposed in none of the U–U pairs at 4.40 Å, none at 5.82 Å and all at 6.05 Å", "energy_meV_per_magnetic_atom": -4.0}, {"order": "parallel spins", "energy_meV_per_magnetic_atom": 0}]}, "measured": ["The measured magnetic order is ferromagnetic (quoted by Torikachvili et al., arXiv:1105.4277, 2011).", "A real order can be non-collinear, or repeat over a longer distance than any of the few arrangements that are calculated.", "Measured: saturation moment per atom 0.2 μB (1.9 K, spontaneous magnetization)."], "structure": {"origin_choice": 2, "cell": {"a": 4.416, "c": 10.145}, "sites": [["U", "2c", 0.25, 0.25, 0.2567], ["Au", "2a", 0.75, 0.25, 0], ["Sb", "2b", 0.75, 0.25, 0.5], ["Sb", "2c", 0.25, 0.25, 0.8172]], "relaxed_in": "r²SCAN", "starting_structure": "a calculated one from the Materials Project"}, "ground_state": {"method": "r²SCAN", "program": "dft", "energy_above_hull_meV_per_atom": 0}, "notes_on_the_results": {"notes": ["By their coarse meshes of k-points, the list's energies can be several meV off.", "One compound that might be among its lowest competing phases, UAu₆ (structure by analogy, space group C2/c, with 14 atoms in its primitive cell), went uncalculated, so the energy above the hull may be too low.", "The magnetic order is undecided, since an order that lay near or below parallel spins in rougher runs has no final run on this structure. The values are for the lowest that has one.", "This is the lowest state found from seven collinear starts. The list's distances and energies, per U, are from rougher runs with fewer k-points, on the structure to which parallel spins first relaxed. With the two compared states relaxed and with the full k-points, the best other state lies 5.2 meV per U higher. The list leaves out further states, from −3.1 up.", "Parallel spins gain 198 meV per U by a distortion that changes the crystal's symmetry, to which an opposed order led. Much of that gain may come from another filling of the f orbitals, and not from the atoms' moves.", "A distortion to a lower symmetry strains the crystal by up to 1.3% and shifts atoms by up to 0.07 Å, which is averaged out in the structure that is given.", "Another order, which lay 4.0 meV per U below parallel spins in the rougher runs, has no final run on this state's structure. So their lead may be smaller.", "The list is from before parallel spins gained 198 meV per U, so its differences hold much of that gain, and aren't couplings of the spins.", "Spin–orbit coupling takes the ground state's density of states at the Fermi level from 0.34 to 0.50 per eV per atom."]}}